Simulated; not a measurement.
{"formula": "Sc5Pb3", "space_group": "P6_3/mcm", "property": "relaxed structure and ground state", "method": {"name": "revPBE+D3", "program": "dft", "in_general": "The crystal is relaxed with density functional theory in a plane-wave PAW code, using revPBE+D3, with spin. That is revPBE, a GGA functional, with the D3(BJ) correction for dispersion forces. DFT starts from a learned potential's guess (PET-MAD or PET-OMat) where that lies near the starting structure, and from the starting structure too where the guess goes far. A few collinear magnetic orders are tried wherever a moment survives, and the relaxation keeps the starting symmetry unless such an order lowers it. All this is at 0 K, for perfectly ordered crystals, without zero-point energy, spin–orbit coupling or a Hubbard U."}, "structure": {"cell": {"a": 8.423, "c": 6.044}, "sites": [["Sc", "4d", "1/3", "2/3", 0], ["Sc", "6g", 0.2328, 0, 0.25], ["Pb", "6g", 0.6058, 0, 0.25]], "relaxed_in": "revPBE+D3", "starting_structure": "a measured one from the Crystallography Open Database", "before_relaxation": {"space_group": "P6_3/mcm", "cell": {"a": 8.467, "c": 6.158}, "sites": [["Sc", "4d", "1/3", "2/3", 0], ["Sc", "6g", 0.24, 0, 0.25], ["Pb", "6g", 0.606, 0, 0.25]]}}, "values": {"volume_Å3_per_atom": 23.21, "density_g_per_cm3": 7.57, "formation_energy_eV_per_atom": -0.528, "band_gap_eV": 0.0, "magnetic_order": "none"}, "measured": ["Measured at an unlisted temperature: a = 8.467 Å and c = 6.158 Å (Jeitschko and Parthé, Acta Crystallographica 19, 275, 1965; COD 2310215). The relaxed volume is 2.9% smaller. In the measured cell, the relaxed fractional coordinates put every atom within 0.07 Å of its measured place."], "notes_on_the_results": {"notes": ["Relaxed Sc₅Pb₃: space group P6_3/mcm, 16 atoms in the primitive cell, 23.21 Å³ per atom, 7.57 g/cm³", "Neighbours: Sc1 has 6 Pb at 3.00 Å and 8 Sc (2 at 3.02 and 6 at 3.64 Å). Sc2 has 5 Pb (2 at 2.89, 1 at 3.14 and 2 at 3.31 Å) and 10 Sc (2 at 3.40, 4 at 3.60 and 4 at 3.64 Å). Pb has 9 Sc at 2.89 to 3.31 Å and 2 Pb at 3.51 Å.", "Formation energy: −0.528 eV per atom, from hcp Sc (space group P6_3/mmc) and fcc Pb (space group Fm-3m).", "Magnetism: no moments. No lower state came from starting with parallel or opposed spins.", "Band gap (revPBE+D3): none, so it is a metal. The density of states at the Fermi level, averaged over about 0.1 eV, is 0.67 per eV per atom."]}, "run_times": {"this_calculation": ["The learned potential PET-MAD, first guess at the structure, which DFT may not use (16 atoms): 13 s on 4 vCPUs (AMD EPYC).", "revPBE+D3 single point, 10 runs (16 atoms): from 7 s (150 k-points, light settings) to 42 s (150 k-points, spin-polarised, light settings) on 4 vCPUs, summing to 3.3 min.", "revPBE+D3 single point, 2 runs (32 atoms, spin-polarised, light settings): 38 s (108 k-points) and 87 s (75 k-points) on 16 vCPUs (AMD EPYC).", "revPBE+D3 relaxation (16 atoms, 150 k-points, 5 steps): 9 s on 16 vCPUs (AMD EPYC).", "revPBE+D3 single point with band energies (16 atoms, 175 k-points, bands at 78 k-points): 10 s on 16 vCPUs (AMD EPYC).", "s-dftd3, D3 dispersion energies at several volumes (16 atoms): 1 s on 4 vCPUs (AMD EPYC).", "Together these used 53 vCPU-minutes."]}}